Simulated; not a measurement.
{"formula": "NiVSe4", "space_group": "P2/m", "property": "magnetocrystalline anisotropy and orbital moments", "method": {"name": "r²SCAN with spin–orbit coupling, in the projected form, by second variation, summed by tetrahedra", "program": "dft", "known_error": "On 20 ferromagnetic metals in our tests, given their measured structures and orders, it had the measured easy direction for 16 and the anisotropy constant within a factor of two for 10, but another order can reverse its sign. r²SCAN has no unique form for spins that can tilt. On 60 random magnets with small cells, in the DFT code but with smearing, older PAW data and coarser k-meshes, the spin–orbit part in its multicollinear form, which we trust less, differed from the projected form's by a median of 21%, and had the other sign for 6. In the projected form, second variation came within 10% of self-consistent runs for 56 of the 58 of those that had both."}, "notes": ["The anisotropy is for 0 K, and includes the dipolar energy. We haven't tested the orbital moments against measurements.", "An element's sites are numbered as they come in the structure.", "The remaining notes are on the crystal's structure and ground state.", "Without a U, r²SCAN+rVV10 can turn an insulating sulfide or selenide with moments into a metal, as r²SCAN did GaV₄S₈ in our tests, though most such metals had no gap in HSE06 either.", "r²SCAN+rVV10 can give a metal moments that are too large, or that the real one lacks, and can choose the wrong order."], "caution": "Some of these results are doubtful; see the notes after them.", "values": {"anisotropy_constant_MJ_per_m3": 0.15, "anisotropy_energy_meV_per_magnetic_atom": 0.056, "easy_axis": "[−0.47 0 1]", "hard_axis": "b", "direction_is_clear_of_the_k_point_error": false, "spin_magnetisation_T": 0.13, "orbital_moments_μB": {"spins along [−0.47 0 1]": {"Ni": 0.023, "V": -0.029, "Se1": 0.001, "Se2": 0.003}, "spins along [1 0 0.64]": {"Ni": 0.014, "V": -0.028, "Se1": 0.003, "Se2": 0.0}}}, "structure": {"cell": {"a": 6.02, "b": 3.413, "c": 6.209, "beta": 107.27}, "sites": [["Ni", "1a", 0, 0, 0], ["V", "1e", 0.5, 0.5, 0], ["Se", "2m", 0.2496, 0, 0.7547], ["Se", "2n", 0.2261, 0.5, 0.2333]], "relaxed_in": "r²SCAN+rVV10", "starting_structure": "a calculated one from the Alexandria database"}, "ground_state": {"method": "r²SCAN+rVV10", "program": "dft", "energy_above_hull_meV_per_atom": 70, "magnetic_order": "ferromagnetic", "kind_of_order_is_decided_in_this_method": false}, "notes_on_the_results": {"notes": ["Spin–orbit coupling is added to the collinear state by second variation. In r²SCAN the spin moments within atomic spheres are Ni 0.38, V 1.31, Se1 −0.12, Se2 −0.07 μB. The magnetic atoms are taken to be those of Ni and V.", "The easiest direction comes out as [−0.47 0 1]. Spins along [1 0 0.64] cost 0.056 meV per magnetic atom more, and along b, the hardest, 0.102. The barrier between the first two is K = 0.147 MJ/m³, to within about 0.099 from the k-points and how they are summed. K is too near its error, so which direction is easier isn't settled.", "In meV per magnetic atom, the energy along [1 0 0.64] less that along [−0.47 0 1] is made of +0.089 from spin–orbit coupling in second variation with smearing, −0.033 from removing the smearing and +0.000 from the dipolar fields between the atoms (without a sample's shape). Half the change in each element's spin–orbit energy is Ni −0.002, V +0.035, Se +0.050. That splits what two elements cause together equally between them, and would add up to the first part if second order were exact.", "Orbital moments are means over a site's atoms, projected on orthogonalised (Löwdin) atomic orbitals, in second variation, and positive where parallel to the atom's spin.", "The anisotropy field 2|K|/M would be 2.81 T and the hardness 3.27, but no field, magnetic hardness or energy product is given as a value, since K's sign isn't settled.", "The dipolar part is summed over the spin density of the run without spin–orbit coupling. It leaves out each atom's field on itself, taking an atom to be all the points that lie nearest to it.", "In its projected form, r²SCAN sees the spin density only along the direction that is being tested, so a tilt of the spins away from that direction has no exchange field.", "The finest k-mesh has 8,640 points. The directions' energies are summed on it by tetrahedra, which have no smearing but converge more slowly with the k-mesh. The density, the spin and orbital moments and the elements' shares have a Gaussian smearing of 0.1 eV. The PAW data and the cutoff, of 528 eV, are the defaults of the DFT code.", "The remaining notes are on the crystal's structure and ground state.", "The magnetic order is undecided, since the lowest states are too close to rank with confidence."]}, "run_times": {"this_property": ["r²SCAN single point (6 atoms, 320 k-points, spin-polarised): 67 s on 4 vCPUs (Intel Xeon).", "NumPy and SciPy, dipolar sum over the spin density: 9 s on 4 vCPUs (Intel Xeon).", "r²SCAN single point with force-theorem magnetic anisotropy, continued from the converged state, 2 runs (6 atoms, 320 k-points, spin-polarised): 8.3 min (2,560-point k-mesh for the non-self-consistent bands) and 26 min (8,640-point k-mesh for the non-self-consistent bands) on 4 vCPUs (Intel Xeon).", "Together these used 2.4 vCPU-hours."]}}